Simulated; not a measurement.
{"material": "amorphous Lu₀.₈Sc₀.₂O₁.₅ on GaN", "family": "amorphous insulators on GaN and silicon carbide", "design": {"channel": "GaN", "host": "Lu", "guest": "Sc", "share": 0.2, "nitrogen": 0}, "what": "one periodic stack of partly crystallised Lu₀.₈Sc₀.₂O₁.₅ and GaN(0001), with two interfaces", "formula": "Ga120Lu32Sc8H18N120O69", "method": "Quenched from the melt with the learned potential PET-MAD, and partly relaxed in r²SCAN with the channel's inner planes held. The barriers use this stack's line-up, HSE06 edges for the channel, and dielectric-dependent PBE0 edges for the vibrating glass. The channel is two mirrored halves, whose backs are capped with hydrogen and face each other across a gap.", "check_against_measurements": {"summary": "Barriers for holes were compared with 18 photoemission values from three groups, mostly of simple oxides on GaN. A change of insulator within one group's values was 0.63 eV off, against 1.03 eV for predicting no change, but among the metal oxides alone it was hardly better than predicting no change. Barriers for electrons failed the same check (1.6 eV off, no better than no change), and oxynitrides, the interface's own dipole and the other properties are unchecked.", "properties": {"barrier for holes": {"bar": "missed, with an error in a change of 0.63 eV, where 0.5 was allowed and predicting no change gives 1.03", "least_change_taken_as_resolved": "0.65 eV"}}, "failed": {"barrier for electrons": "an error in a change of 1.63 eV, against a bar of 0.50 and 1.60 for predicting no change"}}, "known_limit": "Against 12 measured cases on GaN and SiC, ten of this method's conduction edges were within about 0.8 eV, as often high as low. MgO's was about 3 eV too low, and that of an oxide of Al and Ti 1.5 eV too high. So a change in the barrier for electrons between insulators was no better than predicting none.", "caveats": ["By our own rule, a cell is partly crystallised if its cations' strongest Bragg peak is over half a perfect crystal's. Glassy ones have 0.15 to 0.4 of it, and some lie between.", "The hybrid's gaps of these glasses can miss those of real films by about 2 eV either way. Silica's is 9.9 eV against a measured 8.9 (Afanas'ev and Stesmans, 2000), and MgO's barriers on GaN are 2.3 eV for holes and 0.1 for electrons, against a measured 1.2 and 2.8 (Supardan and colleagues, 2019)."], "quench_ps": 13.8, "partly_crystallised": true, "strongest_bragg_peak_of_the_cations": 0.505, "barriers_ev": {"electrons": 1.541, "holes": 1.071}, "r2scan_gap_at_one_k_point_ev": 2.328, "largest_force_left_ev_angstrom": 0.059, "structure_from_learned_potential": {"lattice_angstrom": [[9.567, 5.524, 0.0], [-9.567, 5.524, 0.0], [0.0, 0.0, 44.844]], "sites_fractional": [["Ga", 0.9964, 0.4988, 0.6235], ["Ga", 0.1673, 0.8367, 0.6235], ["Ga", 0.0022, 0.0012, 0.627], ["Ga", 0.1607, 0.335, 0.6261], ["Ga", 0.3376, 0.667, 0.6235], ["Ga", 0.3339, 0.1685, 0.6261], ["Ga", 0.4986, 0.4983, 0.6262], ["Ga", 0.6679, 0.8338, 0.6256], ["Ga", 0.5007, 0.0026, 0.6258], ["Ga", 0.6676, 0.3337, 0.6248], ["Ga", 0.8335, 0.6679, 0.6256], ["Ga", 0.8324, 0.1643, 0.6245], ["N", 0.1679, 0.6672, 0.6113], ["N", 0.3352, 0.0036, 0.6111], ["N", 0.167, 0.1687, 0.6123], ["N", 0.3325, 0.4977, 0.6112], ["N", 0.5029, 0.837, 0.6113], ["N", 0.4996, 0.3334, 0.6115], ["N", 0.6642, 0.6658, 0.6117], ["N", 0.8352, 0.9981, 0.6115], ["N", 0.667, 0.1674, 0.6108], ["N", 0.8317, 0.5015, 0.6107], ["N", 0.9991, 0.8339, 0.611], ["N", 0.9962, 0.3325, 0.6103], ["Ga", 0.1668, 0.6667, 0.5675], ["Ga", 0.3342, 0.0011, 0.5676], ["Ga", 0.1667, 0.1669, 0.5684], ["Ga", 0.3333, 0.499, 0.5677], ["Ga", 0.501, 0.8344, 0.5676], ["Ga", 0.4997, 0.3333, 0.5679], ["Ga", 0.6661, 0.6664, 0.568], ["Ga", 0.834, 0.9995, 0.5679], ["Ga", 0.6667, 0.1668, 0.5676], ["Ga", 0.8329, 0.5004, 0.5674], ["Ga", 0.9994, 0.8335, 0.5676], ["Ga", 0.9997, 0.3329, 0.5672], ["N", 0.0, 0.5, 0.5535], ["N", 0.1667, 0.8333, 0.5535], ["N", 0.0, 0.0, 0.5535], ["N", 0.1667, 0.3333, 0.5535], ["N", 0.3333, 0.6667, 0.5535], ["N", 0.3333, 0.1667, 0.5535], ["N", 0.5, 0.5, 0.5535], ["N", 0.6667, 0.8333, 0.5535], ["N", 0.5, 0.0, 0.5535], ["N", 0.6667, 0.3333, 0.5535], ["N", 0.8333, 0.6667, 0.5535], ["N", 0.8333, 0.1667, 0.5535], ["Ga", 0.0, 0.5, 0.5098], ["Ga", 0.1667, 0.8333, 0.5098], ["Ga", 0.0, 0.0, 0.5098], ["Ga", 0.1667, 0.3333, 0.5098], ["Ga", 0.3333, 0.6667, 0.5098], ["Ga", 0.3333, 0.1667, 0.5098], ["Ga", 0.5, 0.5, 0.5098], ["Ga", 0.6667, 0.8333, 0.5098], ["Ga", 0.5, 0.0, 0.5098], ["Ga", 0.6667, 0.3333, 0.5098], ["Ga", 0.8333, 0.6667, 0.5098], ["Ga", 0.8333, 0.1667, 0.5098], ["N", 0.1667, 0.6667, 0.4956], ["N", 0.3333, 1.0, 0.4956], ["N", 0.1667, 0.1667, 0.4956], ["N", 0.3333, 0.5, 0.4956], ["N", 0.5, 0.8333, 0.4956], ["N", 0.5, 0.3333, 0.4956], ["N", 0.6667, 0.6667, 0.4956], ["N", 0.8333, 1.0, 0.4956], ["N", 0.6667, 0.1667, 0.4956], ["N", 0.8333, 0.5, 0.4956], ["N", 0.0, 0.8333, 0.4956], ["N", 1.0, 0.3333, 0.4956], ["Ga", 0.1667, 0.6667, 0.4519], ["Ga", 0.3333, 1.0, 0.4519], ["Ga", 0.1667, 0.1667, 0.4519], ["Ga", 0.3333, 0.5, 0.4519], ["Ga", 0.5, 0.8333, 0.4519], ["Ga", 0.5, 0.3333, 0.4519], ["Ga", 0.6667, 0.6667, 0.4519], ["Ga", 0.8333, 1.0, 0.4519], ["Ga", 0.6667, 0.1667, 0.4519], ["Ga", 0.8333, 0.5, 0.4519], ["Ga", 0.0, 0.8333, 0.4519], ["Ga", 1.0, 0.3333, 0.4519], ["N", 0.0, 0.5, 0.4376], ["N", 0.1667, 0.8333, 0.4376], ["N", 0.0, 0.0, 0.4376], ["N", 0.1667, 0.3333, 0.4376], ["N", 0.3333, 0.6667, 0.4376], ["N", 0.3333, 0.1667, 0.4376], ["N", 0.5, 0.5, 0.4376], ["N", 0.6667, 0.8333, 0.4376], ["N", 0.5, 0.0, 0.4376], ["N", 0.6667, 0.3333, 0.4376], ["N", 0.8333, 0.6667, 0.4376], ["N", 0.8333, 0.1667, 0.4376], ["Ga", 0.0, 0.5, 0.394], ["Ga", 0.1667, 0.8333, 0.394], ["Ga", 0.0, 0.0, 0.394], ["Ga", 0.1667, 0.3333, 0.394], ["Ga", 0.3333, 0.6667, 0.394], ["Ga", 0.3333, 0.1667, 0.394], ["Ga", 0.5, 0.5, 0.394], ["Ga", 0.6667, 0.8333, 0.394], ["Ga", 0.5, 0.0, 0.394], ["Ga", 0.6667, 0.3333, 0.394], ["Ga", 0.8333, 0.6667, 0.394], ["Ga", 0.8333, 0.1667, 0.394], ["N", 0.1667, 0.6667, 0.3797], ["N", 0.3333, 1.0, 0.3797], ["N", 0.1667, 0.1667, 0.3797], ["N", 0.3333, 0.5, 0.3797], ["N", 0.5, 0.8333, 0.3797], ["N", 0.5, 0.3333, 0.3797], ["N", 0.6667, 0.6667, 0.3797], ["N", 0.8333, 1.0, 0.3797], ["N", 0.6667, 0.1667, 0.3797], ["N", 0.8333, 0.5, 0.3797], ["N", 0.0, 0.8333, 0.3797], ["N", 1.0, 0.3333, 0.3797], ["H", 0.3333, 1.0, 0.357], ["H", 0.1667, 0.1667, 0.357], ["H", 0.3333, 0.5, 0.357], ["H", 0.5, 0.8333, 0.357], ["H", 0.6667, 0.6667, 0.357], ["H", 0.6667, 0.1667, 0.357], ["H", 0.8333, 0.5, 0.357], ["H", 0.0, 0.8333, 0.357], ["H", 1.0, 0.3333, 0.357], ["Ga", 0.9961, 0.4963, 0.0], ["Ga", 0.1613, 0.8317, 0.9997], ["Ga", 0.9935, 0.9938, 0.0004], ["Ga", 0.1637, 0.3309, 0.9997], ["Ga", 0.3313, 0.6608, 0.9994], ["Ga", 0.3303, 0.165, 0.0001], ["Ga", 0.4945, 0.4933, 0.0001], ["Ga", 0.6635, 0.8273, 0.002], ["Ga", 0.4972, 0.9971, 0.0082], ["Ga", 0.6631, 0.3316, 0.9987], ["Ga", 0.8302, 0.6626, 0.9993], ["Ga", 0.8319, 0.1647, 0.0008], ["N", 0.165, 0.6651, 0.0134], ["N", 0.3295, 0.997, 0.0144], ["N", 0.1617, 0.1627, 0.014], ["N", 0.3301, 0.4958, 0.0147], ["N", 0.4954, 0.8288, 0.0149], ["N", 0.4973, 0.3292, 0.0147], ["N", 0.6626, 0.6592, 0.0147], ["N", 0.8292, 0.997, 0.0151], ["N", 0.6641, 0.1657, 0.0144], ["N", 0.8302, 0.4962, 0.014], ["N", 0.9952, 0.8289, 0.0147], ["N", 0.9984, 0.3319, 0.0145], ["Ga", 0.1664, 0.6663, 0.0573], ["Ga", 0.3308, 0.9997, 0.0588], ["Ga", 0.1658, 0.1664, 0.0577], ["Ga", 0.3331, 0.4992, 0.0579], ["Ga", 0.4993, 0.8308, 0.059], ["Ga", 0.5001, 0.3332, 0.0578], ["Ga", 0.6664, 0.6649, 0.058], ["Ga", 0.8334, 0.9999, 0.0582], ["Ga", 0.6684, 0.169, 0.0587], ["Ga", 0.8332, 0.5001, 0.0575], ["Ga", 0.999, 0.8325, 0.058], ["Ga", 0.0006, 0.3339, 0.0579], ["N", 0.0, 0.5, 0.0722], ["N", 0.1667, 0.8333, 0.0722], ["N", 0.0, 0.0, 0.0722], ["N", 0.1667, 0.3333, 0.0722], ["N", 0.3333, 0.6667, 0.0722], ["N", 0.3333, 0.1667, 0.0722], ["N", 0.5, 0.5, 0.0722], ["N", 0.6667, 0.8333, 0.0722], ["N", 0.5, 0.0, 0.0722], ["N", 0.6667, 0.3333, 0.0722], ["N", 0.8333, 0.6667, 0.0722], ["N", 0.8333, 0.1667, 0.0722], ["Ga", 0.0, 0.5, 0.1158], ["Ga", 0.1667, 0.8333, 0.1158], ["Ga", 0.0, 0.0, 0.1158], ["Ga", 0.1667, 0.3333, 0.1158], ["Ga", 0.3333, 0.6667, 0.1158], ["Ga", 0.3333, 0.1667, 0.1158], ["Ga", 0.5, 0.5, 0.1158], ["Ga", 0.6667, 0.8333, 0.1158], ["Ga", 0.5, 0.0, 0.1158], ["Ga", 0.6667, 0.3333, 0.1158], ["Ga", 0.8333, 0.6667, 0.1158], ["Ga", 0.8333, 0.1667, 0.1158], ["N", 0.1667, 0.6667, 0.1301], ["N", 0.3333, 1.0, 0.1301], ["N", 0.1667, 0.1667, 0.1301], ["N", 0.3333, 0.5, 0.1301], ["N", 0.5, 0.8333, 0.1301], ["N", 0.5, 0.3333, 0.1301], ["N", 0.6667, 0.6667, 0.1301], ["N", 0.8333, 1.0, 0.1301], ["N", 0.6667, 0.1667, 0.1301], ["N", 0.8333, 0.5, 0.1301], ["N", 0.0, 0.8333, 0.1301], ["N", 1.0, 0.3333, 0.1301], ["Ga", 0.1667, 0.6667, 0.1737], ["Ga", 0.3333, 1.0, 0.1737], ["Ga", 0.1667, 0.1667, 0.1737], ["Ga", 0.3333, 0.5, 0.1737], ["Ga", 0.5, 0.8333, 0.1737], ["Ga", 0.5, 0.3333, 0.1737], ["Ga", 0.6667, 0.6667, 0.1737], ["Ga", 0.8333, 1.0, 0.1737], ["Ga", 0.6667, 0.1667, 0.1737], ["Ga", 0.8333, 0.5, 0.1737], ["Ga", 0.0, 0.8333, 0.1737], ["Ga", 1.0, 0.3333, 0.1737], ["N", 0.0, 0.5, 0.188], ["N", 0.1667, 0.8333, 0.188], ["N", 0.0, 0.0, 0.188], ["N", 0.1667, 0.3333, 0.188], ["N", 0.3333, 0.6667, 0.188], ["N", 0.3333, 0.1667, 0.188], ["N", 0.5, 0.5, 0.188], ["N", 0.6667, 0.8333, 0.188], ["N", 0.5, 0.0, 0.188], ["N", 0.6667, 0.3333, 0.188], ["N", 0.8333, 0.6667, 0.188], ["N", 0.8333, 0.1667, 0.188], ["Ga", 0.0, 0.5, 0.2317], ["Ga", 0.1667, 0.8333, 0.2317], ["Ga", 0.0, 0.0, 0.2317], ["Ga", 0.1667, 0.3333, 0.2317], ["Ga", 0.3333, 0.6667, 0.2317], ["Ga", 0.3333, 0.1667, 0.2317], ["Ga", 0.5, 0.5, 0.2317], ["Ga", 0.6667, 0.8333, 0.2317], ["Ga", 0.5, 0.0, 0.2317], ["Ga", 0.6667, 0.3333, 0.2317], ["Ga", 0.8333, 0.6667, 0.2317], ["Ga", 0.8333, 0.1667, 0.2317], ["N", 0.1667, 0.6667, 0.2459], ["N", 0.3333, 1.0, 0.2459], ["N", 0.1667, 0.1667, 0.2459], ["N", 0.3333, 0.5, 0.2459], ["N", 0.5, 0.8333, 0.2459], ["N", 0.5, 0.3333, 0.2459], ["N", 0.6667, 0.6667, 0.2459], ["N", 0.8333, 1.0, 0.2459], ["N", 0.6667, 0.1667, 0.2459], ["N", 0.8333, 0.5, 0.2459], ["N", 0.0, 0.8333, 0.2459], ["N", 1.0, 0.3333, 0.2459], ["H", 0.3333, 1.0, 0.2687], ["H", 0.1667, 0.1667, 0.2687], ["H", 0.3333, 0.5, 0.2687], ["H", 0.5, 0.8333, 0.2687], ["H", 0.6667, 0.6667, 0.2687], ["H", 0.6667, 0.1667, 0.2687], ["H", 0.8333, 0.5, 0.2687], ["H", 0.0, 0.8333, 0.2687], ["H", 1.0, 0.3333, 0.2687], ["Lu", 0.8447, 0.8376, 0.695], ["O", 0.1519, 0.1219, 0.784], ["O", 0.0036, 0.6704, 0.9109], ["O", 0.6364, 0.4795, 0.9079], ["O", 0.407, 0.2816, 0.841], ["O", 0.3281, 0.1674, 0.9597], ["O", 0.5366, 0.3423, 0.7197], ["Lu", 0.2962, 0.8149, 0.8187], ["Lu", 0.1752, 0.6693, 0.6822], ["Lu", 0.1806, 0.5333, 0.8624], ["Lu", 0.6452, 0.1448, 0.8896], ["O", 0.116, 0.9891, 0.9028], ["Sc", 0.3511, 0.8441, 0.7498], ["O", 0.3208, 0.4764, 0.8441], ["O", 0.1416, 0.3393, 0.6664], ["O", 0.2184, 0.62, 0.7841], ["O", 0.0521, 0.3313, 0.7264], ["Sc", 0.2068, 0.4721, 0.7557], ["O", 0.1087, 0.6437, 0.8366], ["Lu", 0.5086, 0.4725, 0.8682], ["Sc", 0.9866, 0.6747, 0.7434], ["O", 0.8268, 0.3239, 0.9037], ["O", 0.273, 0.9683, 0.8413], ["O", 0.8194, 0.6657, 0.6665], ["Lu", 0.5206, 0.4913, 0.7528], ["O", 0.8283, 0.6608, 0.9577], ["O", 0.368, 0.0206, 0.7234], ["Lu", 0.9202, 0.3266, 0.6923], ["O", 0.8291, 0.1518, 0.6654], ["O", 0.6563, 0.3359, 0.9581], ["O", 0.1968, 0.1592, 0.7246], ["O", 0.8101, 0.8278, 0.9075], ["O", 0.8246, 0.0416, 0.7848], ["O", 0.6641, 0.3371, 0.6661], ["O", 0.3514, 0.4503, 0.7827], ["O", 0.3467, 0.6696, 0.6648], ["O", 0.4762, 0.1705, 0.9005], ["Sc", 0.329, 0.4934, 0.9315], ["Lu", 0.7055, 0.3246, 0.7509], ["Lu", 0.771, 0.6609, 0.8165], ["O", 0.6359, 0.1465, 0.8431], ["O", 0.0133, 0.988, 0.668], ["Sc", 0.4874, 0.3036, 0.933], ["O", 0.0665, 0.3251, 0.7834], ["Lu", 0.5841, 0.8132, 0.8737], ["O", 0.6683, 0.8338, 0.6679], ["O", 0.841, 0.498, 0.7231], ["O", 0.6878, 0.4769, 0.8406], ["O", 0.3272, 0.3162, 0.9067], ["Lu", 0.8198, 0.1581, 0.8227], ["Lu", 0.496, 0.665, 0.6935], ["O", 0.3954, 0.7463, 0.8489], ["Lu", 0.1744, 0.9857, 0.6945], ["Lu", 0.1124, 0.9586, 0.8146], ["O", 0.6314, 0.6768, 0.7815], ["Lu", 0.1647, 0.6693, 0.9369], ["O", 0.1683, 0.5042, 0.9091], ["O", 0.993, 0.4946, 0.9583], ["O", 0.771, 0.9964, 0.8551], ["O", 0.9822, 0.9815, 0.9593], ["Lu", 0.6662, 0.0041, 0.6936], ["O", 0.1519, 0.8328, 0.9589], ["O", 0.6552, 0.8139, 0.962], ["Lu", 0.5861, 0.2842, 0.8214], ["O", 0.5216, 0.2988, 0.7759], ["Sc", 0.687, 0.5019, 0.6909], ["O", 0.6045, 0.6698, 0.8427], ["Sc", 0.5129, 0.1757, 0.6911], ["O", 0.3384, 0.171, 0.6688], ["O", 0.5104, 0.8346, 0.7245], ["O", 0.9145, 0.6253, 0.7846], ["Sc", 0.9941, 0.8256, 0.931], ["O", 0.9961, 0.5034, 0.665], ["Lu", 0.1537, 0.1511, 0.9345], ["O", 0.4799, 0.4817, 0.9586], ["O", 0.7841, 0.3123, 0.7937], ["O", 0.1783, 0.84, 0.6646], ["O", 0.2548, 0.9228, 0.7791], ["O", 0.1614, 0.3314, 0.9578], ["Lu", 0.7877, 0.9867, 0.9353], ["O", 0.9738, 0.1402, 0.9091], ["Lu", 0.8184, 0.4867, 0.9268], ["Lu", 0.6646, 0.8714, 0.7619], ["O", 0.1193, 0.1139, 0.8455], ["O", 0.8327, 0.1675, 0.9605], ["O", 0.4859, 0.622, 0.9022], ["O", 0.3255, 0.6452, 0.9587], ["O", 0.8156, 0.9808, 0.7248], ["Lu", 0.2874, 0.3248, 0.6919], ["O", 0.0041, 0.8409, 0.7238], ["O", 0.4929, 0.4901, 0.6682], ["O", 0.3625, 0.4974, 0.7241], ["O", 0.1738, 0.6892, 0.7288], ["O", 0.4765, 0.8406, 0.7854], ["Lu", 0.3206, 0.1295, 0.7581], ["O", 0.662, 0.6479, 0.7183], ["O", 0.6146, 0.9589, 0.9086], ["O", 0.5136, 0.0221, 0.6669], ["Lu", 0.6503, 0.6557, 0.934], ["Lu", 0.4452, 0.6401, 0.811], ["Lu", 0.9823, 0.3182, 0.9298], ["O", 0.6974, 0.1911, 0.7167], ["Lu", 0.0019, 0.4889, 0.8041], ["O", 0.9254, 0.8367, 0.8363], ["Lu", 0.0006, 0.1426, 0.753], ["Lu", 0.1977, 0.2967, 0.8176], ["O", 0.0198, 0.349, 0.8389], ["Lu", 0.9407, 0.979, 0.8723], ["Lu", 0.2964, 0.1188, 0.8732]]}, "structure_after_r2scan": {"lattice_angstrom": [[9.567, 5.524, 0.0], [-9.567, 5.524, 0.0], [0.0, 0.0, 44.844]], "sites_fractional": [["Ga", 0.9988, 0.4985, 0.6233], ["Ga", 0.1685, 0.8357, 0.6236], ["Ga", 0.0033, 0.0005, 0.6268], ["Ga", 0.1655, 0.335, 0.6257], ["Ga", 0.3398, 0.667, 0.6229], ["Ga", 0.335, 0.1674, 0.6258], ["Ga", 0.501, 0.4993, 0.6258], ["Ga", 0.6696, 0.8345, 0.6257], ["Ga", 0.5023, 0.0024, 0.6259], ["Ga", 0.6694, 0.333, 0.6254], ["Ga", 0.835, 0.6674, 0.6256], ["Ga", 0.8354, 0.1666, 0.6255], ["N", 0.1697, 0.6671, 0.611], ["N", 0.3364, 0.0026, 0.6111], ["N", 0.1684, 0.1672, 0.6119], ["N", 0.336, 0.4989, 0.6106], ["N", 0.5051, 0.8377, 0.6111], ["N", 0.5018, 0.3333, 0.6116], ["N", 0.6666, 0.667, 0.6115], ["N", 0.8367, 0.0, 0.6118], ["N", 0.669, 0.1676, 0.611], ["N", 0.833, 0.5008, 0.6108], ["N", 0.0005, 0.8332, 0.611], ["N", 0.9994, 0.3325, 0.6105], ["Ga", 0.167, 0.6668, 0.5674], ["Ga", 0.3344, 0.001, 0.5677], ["Ga", 0.1667, 0.1665, 0.5683], ["Ga", 0.3337, 0.4991, 0.5676], ["Ga", 0.5015, 0.8348, 0.5677], ["Ga", 0.5002, 0.3334, 0.5681], ["Ga", 0.6664, 0.6667, 0.5681], ["Ga", 0.8341, 0.0001, 0.5682], ["Ga", 0.6671, 0.1669, 0.5679], ["Ga", 0.8327, 0.5002, 0.5676], ["Ga", 0.9995, 0.8335, 0.5678], ["Ga", 0.9998, 0.3327, 0.5675], ["N", 0.0, 0.5, 0.5535], ["N", 0.1667, 0.8333, 0.5535], ["N", 0.0, 0.0, 0.5535], ["N", 0.1667, 0.3333, 0.5535], ["N", 0.3333, 0.6667, 0.5535], ["N", 0.3333, 0.1667, 0.5535], ["N", 0.5, 0.5, 0.5535], ["N", 0.6667, 0.8333, 0.5535], ["N", 0.5, 0.0, 0.5535], ["N", 0.6667, 0.3333, 0.5535], ["N", 0.8333, 0.6667, 0.5535], ["N", 0.8333, 0.1667, 0.5535], ["Ga", 0.0, 0.5, 0.5098], ["Ga", 0.1667, 0.8333, 0.5098], ["Ga", 0.0, 0.0, 0.5098], ["Ga", 0.1667, 0.3333, 0.5098], ["Ga", 0.3333, 0.6667, 0.5098], ["Ga", 0.3333, 0.1667, 0.5098], ["Ga", 0.5, 0.5, 0.5098], ["Ga", 0.6667, 0.8333, 0.5098], ["Ga", 0.5, 0.0, 0.5098], ["Ga", 0.6667, 0.3333, 0.5098], ["Ga", 0.8333, 0.6667, 0.5098], ["Ga", 0.8333, 0.1667, 0.5098], ["N", 0.1667, 0.6667, 0.4956], ["N", 0.3333, 1.0, 0.4956], ["N", 0.1667, 0.1667, 0.4956], ["N", 0.3333, 0.5, 0.4956], ["N", 0.5, 0.8333, 0.4956], ["N", 0.5, 0.3333, 0.4956], ["N", 0.6667, 0.6667, 0.4956], ["N", 0.8333, 1.0, 0.4956], ["N", 0.6667, 0.1667, 0.4956], ["N", 0.8333, 0.5, 0.4956], ["N", 0.0, 0.8333, 0.4956], ["N", 1.0, 0.3333, 0.4956], ["Ga", 0.1667, 0.6667, 0.4519], ["Ga", 0.3333, 1.0, 0.4519], ["Ga", 0.1667, 0.1667, 0.4519], ["Ga", 0.3333, 0.5, 0.4519], ["Ga", 0.5, 0.8333, 0.4519], ["Ga", 0.5, 0.3333, 0.4519], ["Ga", 0.6667, 0.6667, 0.4519], ["Ga", 0.8333, 1.0, 0.4519], ["Ga", 0.6667, 0.1667, 0.4519], ["Ga", 0.8333, 0.5, 0.4519], ["Ga", 0.0, 0.8333, 0.4519], ["Ga", 1.0, 0.3333, 0.4519], ["N", 0.0, 0.5, 0.4376], ["N", 0.1667, 0.8333, 0.4376], ["N", 0.0, 0.0, 0.4376], ["N", 0.1667, 0.3333, 0.4376], ["N", 0.3333, 0.6667, 0.4376], ["N", 0.3333, 0.1667, 0.4376], ["N", 0.5, 0.5, 0.4376], ["N", 0.6667, 0.8333, 0.4376], ["N", 0.5, 0.0, 0.4376], ["N", 0.6667, 0.3333, 0.4376], ["N", 0.8333, 0.6667, 0.4376], ["N", 0.8333, 0.1667, 0.4376], ["Ga", 0.0, 0.5, 0.394], ["Ga", 0.1667, 0.8333, 0.394], ["Ga", 0.0, 0.0, 0.394], ["Ga", 0.1667, 0.3333, 0.394], ["Ga", 0.3333, 0.6667, 0.394], ["Ga", 0.3333, 0.1667, 0.394], ["Ga", 0.5, 0.5, 0.394], ["Ga", 0.6667, 0.8333, 0.394], ["Ga", 0.5, 0.0, 0.394], ["Ga", 0.6667, 0.3333, 0.394], ["Ga", 0.8333, 0.6667, 0.394], ["Ga", 0.8333, 0.1667, 0.394], ["N", 0.1667, 0.6667, 0.3797], ["N", 0.3333, 1.0, 0.3797], ["N", 0.1667, 0.1667, 0.3797], ["N", 0.3333, 0.5, 0.3797], ["N", 0.5, 0.8333, 0.3797], ["N", 0.5, 0.3333, 0.3797], ["N", 0.6667, 0.6667, 0.3797], ["N", 0.8333, 1.0, 0.3797], ["N", 0.6667, 0.1667, 0.3797], ["N", 0.8333, 0.5, 0.3797], ["N", 0.0, 0.8333, 0.3797], ["N", 1.0, 0.3333, 0.3797], ["H", 0.3333, 1.0, 0.357], ["H", 0.1667, 0.1667, 0.357], ["H", 0.3333, 0.5, 0.357], ["H", 0.5, 0.8333, 0.357], ["H", 0.6667, 0.6667, 0.357], ["H", 0.6667, 0.1667, 0.357], ["H", 0.8333, 0.5, 0.357], ["H", 0.0, 0.8333, 0.357], ["H", 1.0, 0.3333, 0.357], ["Ga", 0.9978, 0.4995, 0.9999], ["Ga", 0.1628, 0.8345, 0.9998], ["Ga", 0.9958, 0.9973, 0.0003], ["Ga", 0.1656, 0.3344, 0.9996], ["Ga", 0.3326, 0.6639, 0.9994], ["Ga", 0.3323, 0.1684, 0.0002], ["Ga", 0.4964, 0.4969, 1.0], ["Ga", 0.6655, 0.8308, 0.0019], ["Ga", 0.4989, 0.9999, 0.0075], ["Ga", 0.6648, 0.3351, 0.9988], ["Ga", 0.8322, 0.666, 0.9993], ["Ga", 0.8341, 0.1682, 0.0008], ["N", 0.1664, 0.6678, 0.0137], ["N", 0.3313, 0.0001, 0.0145], ["N", 0.1637, 0.1661, 0.0141], ["N", 0.3319, 0.4989, 0.0146], ["N", 0.4972, 0.8317, 0.0148], ["N", 0.4991, 0.3327, 0.0147], ["N", 0.6646, 0.6626, 0.0146], ["N", 0.8313, 0.0002, 0.0151], ["N", 0.6658, 0.1685, 0.0143], ["N", 0.8321, 0.4996, 0.0141], ["N", 0.9969, 0.832, 0.0148], ["N", 0.0005, 0.3353, 0.0146], ["Ga", 0.1665, 0.6665, 0.0573], ["Ga", 0.3311, 0.0, 0.0586], ["Ga", 0.1659, 0.1669, 0.0575], ["Ga", 0.3331, 0.4994, 0.0577], ["Ga", 0.4994, 0.8312, 0.0588], ["Ga", 0.5002, 0.3337, 0.0577], ["Ga", 0.6667, 0.6652, 0.0578], ["Ga", 0.8338, 0.0003, 0.0581], ["Ga", 0.6685, 0.1692, 0.0585], ["Ga", 0.8334, 0.5004, 0.0574], ["Ga", 0.9989, 0.8328, 0.0578], ["Ga", 0.001, 0.3343, 0.0578], ["N", 0.0, 0.5, 0.0722], ["N", 0.1667, 0.8333, 0.0722], ["N", 0.0, 0.0, 0.0722], ["N", 0.1667, 0.3333, 0.0722], ["N", 0.3333, 0.6667, 0.0722], ["N", 0.3333, 0.1667, 0.0722], ["N", 0.5, 0.5, 0.0722], ["N", 0.6667, 0.8333, 0.0722], ["N", 0.5, 0.0, 0.0722], ["N", 0.6667, 0.3333, 0.0722], ["N", 0.8333, 0.6667, 0.0722], ["N", 0.8333, 0.1667, 0.0722], ["Ga", 0.0, 0.5, 0.1158], ["Ga", 0.1667, 0.8333, 0.1158], ["Ga", 0.0, 0.0, 0.1158], ["Ga", 0.1667, 0.3333, 0.1158], ["Ga", 0.3333, 0.6667, 0.1158], ["Ga", 0.3333, 0.1667, 0.1158], ["Ga", 0.5, 0.5, 0.1158], ["Ga", 0.6667, 0.8333, 0.1158], ["Ga", 0.5, 0.0, 0.1158], ["Ga", 0.6667, 0.3333, 0.1158], ["Ga", 0.8333, 0.6667, 0.1158], ["Ga", 0.8333, 0.1667, 0.1158], ["N", 0.1667, 0.6667, 0.1301], ["N", 0.3333, 1.0, 0.1301], ["N", 0.1667, 0.1667, 0.1301], ["N", 0.3333, 0.5, 0.1301], ["N", 0.5, 0.8333, 0.1301], ["N", 0.5, 0.3333, 0.1301], ["N", 0.6667, 0.6667, 0.1301], ["N", 0.8333, 1.0, 0.1301], ["N", 0.6667, 0.1667, 0.1301], ["N", 0.8333, 0.5, 0.1301], ["N", 0.0, 0.8333, 0.1301], ["N", 1.0, 0.3333, 0.1301], ["Ga", 0.1667, 0.6667, 0.1737], ["Ga", 0.3333, 1.0, 0.1737], ["Ga", 0.1667, 0.1667, 0.1737], ["Ga", 0.3333, 0.5, 0.1737], ["Ga", 0.5, 0.8333, 0.1737], ["Ga", 0.5, 0.3333, 0.1737], ["Ga", 0.6667, 0.6667, 0.1737], ["Ga", 0.8333, 1.0, 0.1737], ["Ga", 0.6667, 0.1667, 0.1737], ["Ga", 0.8333, 0.5, 0.1737], ["Ga", 0.0, 0.8333, 0.1737], ["Ga", 1.0, 0.3333, 0.1737], ["N", 0.0, 0.5, 0.188], ["N", 0.1667, 0.8333, 0.188], ["N", 0.0, 0.0, 0.188], ["N", 0.1667, 0.3333, 0.188], ["N", 0.3333, 0.6667, 0.188], ["N", 0.3333, 0.1667, 0.188], ["N", 0.5, 0.5, 0.188], ["N", 0.6667, 0.8333, 0.188], ["N", 0.5, 0.0, 0.188], ["N", 0.6667, 0.3333, 0.188], ["N", 0.8333, 0.6667, 0.188], ["N", 0.8333, 0.1667, 0.188], ["Ga", 0.0, 0.5, 0.2317], ["Ga", 0.1667, 0.8333, 0.2317], ["Ga", 0.0, 0.0, 0.2317], ["Ga", 0.1667, 0.3333, 0.2317], ["Ga", 0.3333, 0.6667, 0.2317], ["Ga", 0.3333, 0.1667, 0.2317], ["Ga", 0.5, 0.5, 0.2317], ["Ga", 0.6667, 0.8333, 0.2317], ["Ga", 0.5, 0.0, 0.2317], ["Ga", 0.6667, 0.3333, 0.2317], ["Ga", 0.8333, 0.6667, 0.2317], ["Ga", 0.8333, 0.1667, 0.2317], ["N", 0.1667, 0.6667, 0.2459], ["N", 0.3333, 1.0, 0.2459], ["N", 0.1667, 0.1667, 0.2459], ["N", 0.3333, 0.5, 0.2459], ["N", 0.5, 0.8333, 0.2459], ["N", 0.5, 0.3333, 0.2459], ["N", 0.6667, 0.6667, 0.2459], ["N", 0.8333, 1.0, 0.2459], ["N", 0.6667, 0.1667, 0.2459], ["N", 0.8333, 0.5, 0.2459], ["N", 0.0, 0.8333, 0.2459], ["N", 1.0, 0.3333, 0.2459], ["H", 0.3333, 1.0, 0.2687], ["H", 0.1667, 0.1667, 0.2687], ["H", 0.3333, 0.5, 0.2687], ["H", 0.5, 0.8333, 0.2687], ["H", 0.6667, 0.6667, 0.2687], ["H", 0.6667, 0.1667, 0.2687], ["H", 0.8333, 0.5, 0.2687], ["H", 0.0, 0.8333, 0.2687], ["H", 1.0, 0.3333, 0.2687], ["Lu", 0.8441, 0.8349, 0.6954], ["O", 0.1549, 0.1322, 0.783], ["O", 0.0066, 0.6768, 0.9108], ["O", 0.6403, 0.4858, 0.908], ["O", 0.4145, 0.2894, 0.8417], ["O", 0.3316, 0.1744, 0.9599], ["O", 0.5269, 0.3403, 0.7192], ["Lu", 0.2981, 0.8207, 0.8187], ["Lu", 0.1796, 0.6669, 0.6821], ["Lu", 0.1859, 0.5395, 0.8622], ["Lu", 0.6495, 0.1538, 0.8897], ["O", 0.1215, 0.9964, 0.9027], ["Sc", 0.3489, 0.8425, 0.75], ["O", 0.3257, 0.4827, 0.8438], ["O", 0.163, 0.3439, 0.6656], ["O", 0.2195, 0.6319, 0.783], ["O", 0.0388, 0.3419, 0.7258], ["Sc", 0.2041, 0.4824, 0.7539], ["O", 0.1118, 0.6481, 0.8363], ["Lu", 0.5139, 0.4806, 0.868], ["Sc", 0.986, 0.6692, 0.7423], ["O", 0.831, 0.332, 0.9039], ["O", 0.2773, 0.9758, 0.841], ["O", 0.818, 0.6629, 0.6663], ["Lu", 0.5185, 0.4949, 0.753], ["O", 0.832, 0.6671, 0.9578], ["O", 0.3621, 0.0177, 0.7228], ["Lu", 0.8963, 0.3386, 0.6941], ["O", 0.8294, 0.1636, 0.6663], ["O", 0.66, 0.3432, 0.9584], ["O", 0.1921, 0.1587, 0.7238], ["O", 0.8166, 0.8356, 0.9076], ["O", 0.8283, 0.0505, 0.7839], ["O", 0.6701, 0.3354, 0.667], ["O", 0.3513, 0.4613, 0.7821], ["O", 0.3525, 0.6727, 0.664], ["O", 0.4783, 0.1739, 0.9013], ["Sc", 0.3342, 0.5011, 0.9314], ["Lu", 0.7042, 0.3283, 0.752], ["Lu", 0.7749, 0.6674, 0.816], ["O", 0.64, 0.1533, 0.8432], ["O", 0.0105, 0.9823, 0.6675], ["Sc", 0.4914, 0.31, 0.9331], ["O", 0.0687, 0.3358, 0.7823], ["Lu", 0.5884, 0.8213, 0.8733], ["O", 0.6711, 0.8364, 0.6679], ["O", 0.8393, 0.4911, 0.7214], ["O", 0.6936, 0.4852, 0.8407], ["O", 0.333, 0.325, 0.9072], ["Lu", 0.8236, 0.1637, 0.8225], ["Lu", 0.4969, 0.6676, 0.6937], ["O", 0.3984, 0.7528, 0.8489], ["Lu", 0.1729, 0.9838, 0.6942], ["Lu", 0.1184, 0.9696, 0.8138], ["O", 0.6344, 0.6824, 0.7812], ["Lu", 0.1675, 0.6755, 0.9366], ["O", 0.1725, 0.5105, 0.909], ["O", 0.9965, 0.5009, 0.9583], ["O", 0.7768, 0.0016, 0.8544], ["O", 0.9876, 0.9892, 0.9594], ["Lu", 0.6702, 0.0068, 0.6939], ["O", 0.1543, 0.8369, 0.9593], ["O", 0.6607, 0.8215, 0.9619], ["Lu", 0.591, 0.2918, 0.8216], ["O", 0.5212, 0.3047, 0.7761], ["Sc", 0.6818, 0.5006, 0.6904], ["O", 0.6104, 0.6786, 0.8424], ["Sc", 0.5105, 0.1711, 0.6917], ["O", 0.3408, 0.1679, 0.6682], ["O", 0.511, 0.8355, 0.7244], ["O", 0.9064, 0.6167, 0.7828], ["Sc", 0.9987, 0.833, 0.9309], ["O", 0.9998, 0.5054, 0.6644], ["Lu", 0.159, 0.1591, 0.9342], ["O", 0.4847, 0.4899, 0.9587], ["O", 0.7853, 0.3157, 0.794], ["O", 0.1795, 0.8371, 0.6646], ["O", 0.257, 0.9284, 0.7789], ["O", 0.1656, 0.3383, 0.9579], ["Lu", 0.7932, 0.9945, 0.9352], ["O", 0.9786, 0.1474, 0.9088], ["Lu", 0.8221, 0.4938, 0.9269], ["Lu", 0.6672, 0.8773, 0.762], ["O", 0.1253, 0.1226, 0.8451], ["O", 0.8389, 0.1744, 0.9606], ["O", 0.4912, 0.6316, 0.9022], ["O", 0.3283, 0.6521, 0.9588], ["O", 0.8178, 0.9821, 0.7245], ["Lu", 0.3006, 0.3261, 0.6917], ["O", 0.0046, 0.8347, 0.7229], ["O", 0.5001, 0.4936, 0.6679], ["O", 0.3607, 0.4994, 0.7236], ["O", 0.1738, 0.6821, 0.7287], ["O", 0.4792, 0.8471, 0.7856], ["Lu", 0.3214, 0.1334, 0.7572], ["O", 0.6626, 0.6468, 0.7182], ["O", 0.6236, 0.9693, 0.9082], ["O", 0.5154, 0.0215, 0.6669], ["Lu", 0.6556, 0.6635, 0.9336], ["Lu", 0.4497, 0.6472, 0.8108], ["Lu", 0.987, 0.325, 0.9294], ["O", 0.6852, 0.1861, 0.7185], ["Lu", 0.0052, 0.4941, 0.8036], ["O", 0.9319, 0.8442, 0.8353], ["Lu", 0.0023, 0.1535, 0.7513], ["Lu", 0.1973, 0.3053, 0.8167], ["O", 0.0255, 0.3541, 0.8383], ["Lu", 0.9462, 0.9857, 0.8719], ["Lu", 0.3015, 0.1249, 0.873]]}, "definitions": "The barrier for holes is the channel's valence edge less the insulator's, and that for electrons is the insulator's conduction edge less the channel's. By our own rule, the glass's valence edge passes over one filled level for every 20 anions, which in oxides usually puts it 0.2 to 0.7 eV under the highest, and with nitrogen can put it further. Its conduction edge passes over up to as many empty levels that are spread over fewer than ten atoms.", "run_times": ["r²SCAN and HSE06 on the channel's crystal (4 atoms): 11 s on 16 vCPUs (Intel Xeon).", "melt, quench and vibrations of the glass with PET-MAD, 6 runs (100 atoms): 2,195 to 3,966 s each on 4 vCPUs (AMD EPYC).", "r²SCAN relaxation of the glass in the DFT code, 6 runs (100 atoms): 201 to 616 s each on 16 vCPUs (AMD EPYC, Intel Xeon).", "levels of the glass in the DFT code, once with HSE06 and twice with dielectric-dependent PBE0, 6 runs (100 atoms): 675 to 823 s each on 16 vCPUs (Intel Xeon).", "melt and quench of the insulator on the channel with PET-MAD, 10 runs (277 atoms): 797 to 1,746 s each on 16 vCPUs (AMD EPYC, Intel Xeon).", "r²SCAN relaxation of the stack in the DFT code, 10 runs (367 atoms): 353 to 829 s each on 16 vCPUs (AMD EPYC, Intel Xeon)."]}